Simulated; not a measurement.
{"formula": "Ba3Au4Ga4", "space_group": "Immm", "property": "Bader charges", "method": {"name": "r²SCAN, with Bader's analysis of the density", "program": "our DFT code", "known_error": "In our tests on over 100 crystals, our DFT code's and VASP's mean charges of an element differed by 0.01 e in the median, and by about 0.3 e at most, in perchlorates, where our DFT code's match a calculation with all the electrons."}, "notes": ["Sites are numbered by element in the order of the structure's list, and are given only where an element's atoms differ by 0.05 e or more.", "A Bader charge is not an oxidation state: in a salt it's usually smaller, and in an alloy it also counts how the atoms share the space.", "Our own script averages the atoms' charges, and gives any maximum of the density on a bond between two like atoms of a non-metal or metalloid to those atoms.", "Electrons between the atoms, as in an electride, count as an atom's unless the density has a maximum there.", "The values leave out spin–orbit coupling."], "structure": {"cell": {"a": 4.597, "b": 4.628, "c": 26.705}, "sites": [["Ba", "2a", 0, 0, 0], ["Ba", "4j", 0.5, 0, 0.3496], ["Au", "4i", 0, 0, 0.4455], ["Au", "4j", 0.5, 0, 0.1991], ["Ga", "4i", 0, 0, 0.2499], ["Ga", "4j", 0.5, 0, 0.1012]], "relaxed_in": "r²SCAN", "starting_structure": "a calculated one from the Alexandria database"}, "values": {"mean_charges_e": {"Ba": 1.29, "Au": -1.1, "Ga": 0.13}, "charges_of_unlike_sites_e": {"Au1": -1.01, "Au2": -1.18, "Ga1": 0.31, "Ga2": -0.05}, "mean_basin_volumes_Å3": {"Ba": 27.0, "Au": 30.2, "Ga": 20.6}}, "ground_state": {"method": "r²SCAN", "program": "our DFT code", "energy_above_hull_meV_per_atom": 39, "magnetic_order": "none"}, "run_times": {"this_property": ["Our DFT code, r²SCAN single point with Bader charges (11 atoms, 324 k-points): 46 s on 4 vCPUs (AMD EPYC)."]}}